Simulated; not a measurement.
{"formula": "Zn4SeS3", "space_group": "R3m", "property": "surface energy and band edges", "of": {"face": "(1 1 -2 0)", "termination": "Zn4SeS3, with Zn4SeS3 at 1.93 Å beneath it as cut"}, "method": {"name": "r²SCAN on a slab, with HSE06 for the band edges that are marked so", "program": "dft", "known_error": "In our tests on ten faces, ionisation energies were on average 0.4 eV off in HSE06 and 0.8 in r²SCAN, and up to 1.1 and 1.7 too low (MgO), and seven faces' affinities 0.3 and 0.4 eV off on average, and up to 0.9 and 1.2; the surface energy is untested."}, "notes": ["The cut breaks 7.1 Zn–S (2.35 Å) and 2.4 Zn–Se (2.41 Å) bonds per nm², for the two new faces together.", "The slab is bare and stoichiometric. A learned potential (PET-OMat) chose its cut and starting positions, from which r²SCAN relaxed it, with its middle held. A reconstruction may have been missed.", "The remaining notes are on the crystal's structure and ground state.", "The gap in r²SCAN is typically 20 to 30% too narrow, by our tests."], "structure": {"cell": {"a": 3.859, "c": 37.837}, "sites": [["Zn", "3a", 0, 0, 0], ["Zn", "3a", 0, 0, 0.2445], ["Zn", "3a", 0, 0, 0.4963], ["Zn", "3a", 0, 0, 0.748], ["Se", "3a", 0, 0, 0.3092], ["S", "3a", 0, 0, 0.0615], ["S", "3a", 0, 0, 0.558], ["S", "3a", 0, 0, 0.8097]], "relaxed_in": "r²SCAN", "starting_structure": "a calculated one from the Alexandria database", "slab": {"atoms": 72, "thickness_A": 17.4, "surface_cell": {"a": 6.68, "b": 12.81, "gamma": 80.0}}}, "values": {"surface_energy_J_per_m2": 0.49, "ionisation_energy_eV": 5.93, "electron_affinity_eV": 3.79, "ionisation_energy_hse06_eV": 6.29, "electron_affinity_hse06_eV": 3.57, "gap_at_face_eV": 2.14, "tensile_surface_stress_averaged_over_directions_N_per_m": 0.3, "outer_atoms_move_out_from_slab_middle_A": {"Zn": {"least": -0.52, "greatest": -0.3}, "Se": 0.37, "S": 0.05}}, "ground_state": {"method": "r²SCAN", "program": "dft", "energy_above_hull_meV_per_atom": 10, "magnetic_order": "none"}, "run_times": {"this_property": ["The learned potential PET-OMat, first guess at the structure, which DFT may not use (8 atoms): 9 s on 4 vCPUs (AMD EPYC).", "The learned potential PET-OMat, screening and relaxations of candidate slabs, 4 runs (at most 128 atoms): from 35 s (1 face) to 2.8 min (13 faces) on 16 vCPUs, summing to 6.0 min.", "r²SCAN relaxation in a fixed cell, 2 runs (48 atoms, cell with vacuum, 4 steps): 4 s (6 k-points) and 4 s (5 k-points) on one H100 GPU.", "r²SCAN relaxation in a fixed cell, 2 runs (72 atoms, cell with vacuum): 65 s (5 k-points, 4 steps) and 74 s (6 k-points, 5 steps) on 16 vCPUs (AMD EPYC).", "r²SCAN single point, 7 runs: from 12 s (8 atoms, 78 k-points) to 81 s (48 atoms, 6 k-points, cell with vacuum) on 4 vCPUs, summing to 3.5 min.", "r²SCAN single point, 14 runs: from 25 s (48 atoms, 6 k-points, cell with vacuum) to 6.5 min (72 atoms, 45 k-points, cell with vacuum) on 16 vCPUs, summing to 27 min.", "r²SCAN single point with band energies, 2 runs (72 atoms, 6 k-points, cell with vacuum): 2.1 min (bands at 17 k-points) and 2.4 min (bands at 15 k-points) on 16 vCPUs (AMD EPYC).", "r²SCAN single point with band energies, 2 runs (8 atoms, bands at 1 k-point): 7 s (49 k-points) and 8 s (100 k-points) on 4 vCPUs (AMD EPYC).", "HSE06 single point (8 atoms, 100 k-points): 9 s on 16 vCPUs (AMD EPYC).", "HSE06 single point, 2 runs (48 atoms, cell with vacuum): 4.2 min (2 k-points) and 19 min (4 k-points) on 16 vCPUs (AMD EPYC).", "Together these used 17 vCPU-hours and 9 s of an H100.", "These runs were for 6 cuts of its faces together."]}}